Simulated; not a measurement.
{"formula": "BiScO3", "space_group": "R3c", "property": "point defect", "of": {"defect": "N on O's site"}, "method": {"name": "HSE06 supercell at one k-point, with the atoms held where r²SCAN left them after a search in PBEsol, and corrected for its size", "program": "VASP 6.6.1, with our DFT code for the band gap and the permittivities, and pydefect 0.10.1 for the correction"}, "notes": ["Charges from +3 to −1 were calculated, in a supercell of 60 atoms whose images lie 10.0 Å apart. There, at one mean-value k-point, away from Γ, VASP relaxed 16 defect structures with PBEsol, and then, with r²SCAN, the best at each charge that the defect held. A relaxation stops, often at its first step in the second functional, once it is predicted to gain under 4 meV more in the first or 8 meV in the second, and that gain is counted. One that runs out of steps may have up to 50 meV left. The size correction (after Kumagai and Oba) uses a static permittivity of 26 to 40 by axis.", "In such a compound of Bi, HSE06's gap may be too wide as well as too narrow, and the levels' depths err with it.", "The remaining notes are on the crystal's structure and ground state.", "With spin–orbit coupling a gap in r²SCAN is usually too narrow, so it needn't be nearer the real one than the gap without."], "caution": "Some of these results are doubtful; see the notes after them.", "values": {"host_band_gap_eV": 4.29, "stable_charges": [3, -1], "further_charges_may_be_stable": true, "transition_levels": [{"charges": "+3/-1", "above_valence_band_eV": 1.4, "below_conduction_band_eV": 2.89}]}, "structure": {"cell": {"a": 5.756, "c": 14.423}, "sites": [["Bi", "6a", 0, 0, 0], ["Sc", "6a", 0, 0, 0.2148], ["O", "18b", 0.1013, 0.359, 0.2772]], "relaxed_in": "r²SCAN", "starting_structure": "a calculated one from the Materials Project"}, "ground_state": {"method": "r²SCAN", "program": "our DFT code", "energy_above_hull_meV_per_atom": 27, "magnetic_order": "none"}, "notes_on_the_results": {"notes": ["VASP then ran HSE06 on six of the defect's structures and on the perfect cell, with the atoms held. Those are the states that were stable in r²SCAN or might become so, and the hybrid hasn't tested any other charge. The valence-band top is the perfect cell's highest level, moved by r²SCAN's step from its k-point to the true top, and the gap of 4.3 eV is HSE06's by our DFT code. These values leave out spin–orbit coupling, which narrows the ground state's gap by 0.46 eV.", "As the Fermi level rises through the gap, the defect's charge goes from +3 to −1. (+3/−1) lies 1.40 eV above the valence-band top and 2.89 eV below the conduction-band bottom. It takes more than one electron at once (negative U), and there the charge +2 lies 1.11 eV higher, +1 lies 0.38 eV higher and 0 lies 0.07 eV higher.", "Counting from the valence-band top, the study from r²SCAN's energies, in the same gap, has (+3/0) at 1.22 eV; (0/−1) at 1.35 eV.", "At a charge of −1, it has 2 Sc at 2.11 to 2.22 Å and 2 Bi at 2.22 to 2.25 Å, where O had 2 Sc at 2.05 to 2.19 Å and 1 Bi at 2.26 Å. At a charge of +3, it has 2 O at 1.45 Å, 1 Sc at 2.15 Å and 1 Bi at 2.27 Å, where O had 2 Sc at 2.05 to 2.19 Å and 1 Bi at 2.26 Å (of which 1 Sc is now 3.55 Å away), and lies 1.7 Å off the site, and one Bi atom has moved 1.0 Å away from the defect's site.", "No charge more positive than +3 was calculated, though it may reach one, so a level may be missing. Only the nearest neighbours are listed, so longer bonds may be left out.", "Another form of this crystal is 2 meV per atom lower, so this one may be unstable to a distortion that this supercell can't hold.", "The remaining notes are on the crystal's structure and ground state.", "Without spin–orbit coupling, a wide gap in r²SCAN of an oxide of Bi is typically within about 10% of the measured edge of absorption."], "on_the_method": {"known_error": "Only two deep acceptors' levels were checked, which were 0.06 and 0.13 eV deeper than measured."}}, "run_times": {"this_property": ["Our DFT code, r²SCAN single point (10 atoms, 4×4×4 k-mesh): 10 s on 4 vCPUs (Intel Xeon).", "Our DFT code, HSE06 single point with band energies (10 atoms, 50 k-points, bands at 4 k-points): 23 s on 16 vCPUs (AMD EPYC).", "Our DFT code, r²SCAN single point with band energies (10 atoms, 5×5×5 k-mesh, bands at 4 k-points): 6 s on 4 vCPUs (AMD EPYC 9R45).", "Our DFT code, r²SCAN DFPT Γ-point phonons, permittivity and Born charges with their ground state (10 atoms, 4×4×4 k-mesh, further k-points of its own for the field's response): 18 s on 16 vCPUs (AMD EPYC).", "pydefect, finite-size charge corrections, 27 runs: 1 to 4 s each on 4 vCPUs, summing to 52 s.", "Its runs, timed or not, include those on the perfect crystal, and the semilocal search for the defect's structures."]}}